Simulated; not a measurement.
{"formula": "Ba2PtSi3", "space_group": "Fmmm", "property": "optical response and colour of a metal", "method": {"name": "r²SCAN", "program": "dft", "known_error": "In our tests on 21 metals, its reflectance near 633 nm missed the measured one by 4 percentage points in the median, but by 19 to 28 in copper, TiN and AuAl₂, and in an earlier test by 38 in VN."}, "notes": ["The spectrum is that of independent particles, without local fields or spin–orbit coupling. The free electrons' damping isn't calculated, but taken as 0.1 eV. The transitions between bands are smeared by 0.1 eV, and their lifetimes, which would smooth peaks and dips, are left out.", "A reflectance is a flat surface's at normal incidence, and the colour is that of its mirror reflection in daylight. They and ε are means over polarisations. The film is free-standing and has that mean ε, and the sunlight is AM1.5G. The sphere is far smaller than the wavelength, and a value for a range is a mean over photon energy. The dip is the lowest clear local minimum from 390 to 750 nm, and its place is only rough.", "The lowest plasmon is taken as the first energy at which ε₁ rises through zero with an ε₂ under 2, or under 5 if that zero is sharp. The strongest peak of energy loss can lie far higher. Over 8 eV ε₁ often grazes zero, so the plasmon can be many eV wide, and another zero could have counted. Its energy hasn't been tested against measurement."], "structure": {"cell": {"a": 8.389, "b": 10.077, "c": 14.511}, "sites": [["Ba", "8f", 0.25, 0.25, 0.25], ["Ba", "8h", 0, 0.2475, 0], ["Pt", "8i", 0, 0, 0.167], ["Si", "8i", 0, 0, 0.3329], ["Si", "16n", 0.2494, 0, 0.0837]], "relaxed_in": "r²SCAN", "starting_structure": "a calculated one from the Alexandria database"}, "values": {"unscreened_plasma_energy_of_free_electrons_eV": 2.8, "least_unscreened_plasma_energy_over_polarisations_eV": 1.39, "polarisation_of_plasmon_and_onset": "along a", "lowest_plasmon_eV": 11.5, "interband_onset_eV": null, "reflectance_percent": {"450 nm": 37, "550 nm": 28, "633 nm": 35, "650 nm": 36}, "permittivity_at_633_nm": {"ε1": 1.9, "ε2": 6.5}, "dip_in_reflectance": {"wavelength_nm": 550, "reflectance_percent": 28}, "interband_ε2": {"0.5 eV": 43, "0.75 eV": 36, "1 eV": 21, "1.25 eV": 17, "1.5 eV": 11, "2 eV": 6.2, "3 eV": 11, "5 eV": 6.0}, "colour_CIELAB": {"L*": 62, "a*": 8, "b*": -8, "C*": 12}, "sunlight_absorbed_by_an_opaque_piece_percent": 56, "daylight_through_a_10_nm_film_percent": 54, "width_of_hyperbolic_range_eV": 0.0, "absorption_of_a_small_sphere_in_water_um2_per_um3": {"400 to 700 nm": 15, "700 to 1350 nm": 8.5}, "mean_interband_ε2_from_800_to_2500_nm": 25}, "ground_state": {"method": "r²SCAN", "program": "dft", "energy_above_hull_meV_per_atom": 14, "magnetic_order": "none"}, "notes_on_the_results": {"notes": ["The free electrons' plasma energy is 2.80 eV (3.4 along a, 1.4 along b and 3.2 along c). The plasmon is given for light polarised along a, where the crystal conducts best. That polarisation's ε₁ first rises through zero at 2.09 eV, but with an ε₂ of 7.8 that is too damped to count as a plasmon. The lowest zero that is sharp, or has little loss, is the plasmon at 11.50 eV.", "Up to 8 eV, the mean ε₂ of the transitions between bands has a local peak of 13 at 3.4 eV. For light polarised along a, the ε₂ of the transitions between bands is already over 1 at 0.3 eV, the lowest energy that is looked at, so no onset is given. A clear window, in which it stays under 1 just above the plasmon, is looked for only where the plasmon lies under 5 eV.", "At 633 nm, by axis, ε is −0.59 + 9.1i along a, 7.0 + 3.3i along b and −0.65 + 7.2i along c. Depending on the polarisation, it reflects 42% along a, 23% along b and 39% along c, a contrast of 19 points.", "Between 0.5 and 5 eV, a small sphere of it in water absorbs with its most prominent peak at 2.00 eV, where its cross-section for each volume is 17 μm² per μm³ and ε is −0.02 + 6.9i for the polarisation that absorbs most. By 5 eV that cross-section has risen further, to 66. The sphere's plasmon needs ε₁ near −3.5 and a small ε₂.", "From 3.45 eV to 6.57 eV, ε₁ is negative for one polarisation and positive for another, and that is the widest of several such stretches. But to count as hyperbolic it has to be larger in size than ε₂ in both, and no such range is 0.05 eV wide. Within that stretch it comes nearest at 3.72 eV, where ε is −2.6 + 12i along a, 7.2 + 8.7i along b and −4.3 + 11i along c."]}, "run_times": {"this_property": ["r²SCAN single point with independent-particle optics (12 atoms, 243 k-points, 115 empty bands): 38 min on 4 vCPUs (AMD EPYC)."]}}